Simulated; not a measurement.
{"formula": "BaMgAu5Si2", "space_group": "P4/mmm", "property": "orbital make-up of the electronic states", "method": {"name": "r²SCAN, with Löwdin's projections of the states", "program": "our DFT code", "known_error": "In our tests on 61 crystals, our DFT code and VASP agreed within 0.05 eV on a centre and 1 point on a share nine times in ten, but another choice of orbitals often changes a share by 10 to 60% of itself, and typically moves a centre by 0.1 eV, or by 0.3 for an early metal's d and 0.7 for a metal's p."}, "notes": ["Our DFT code projects the states on free atoms' orbitals, made orthogonal by Löwdin's method, and our own script averages over energy, so counts and shares are approximate.", "A shell's centre is the mean energy of the middle 80% of its filled states, over all its element's atoms, and its marks are the means around their 10% and 90% points. Its count includes its share of the bonds, so a formally empty shell has one too.", "Energies are from the Fermi level, and states are counted down to −12 eV, or −17 for Ba 5p and Si 3p. A shell may have gaps between its marks, so its centre is a mean and needn't be a level. Weight in a distant band can pull a mark far out, and the centre too.", "Densities of states are of both spins, and are converged to about 5%, except beside narrow peaks and in dips. Those at the Fermi level are averaged over about 0.1 eV, so beside a steep edge they take in its tail.", "The empty d shell of Ba is projected on for the shares, and not for the counts.", "The d shell of Ba is wide enough to take in part of the neighbours' states, so its weight at the Fermi level can be too high.", "These states are calculated without spin–orbit coupling, which would split Au 5d and Ba 5p."], "caution": "Some of these results are doubtful; see the notes after them.", "values": {"filled_shells": {"Ba 5p": {"electrons_per_atom": 6.0, "centre_eV": -14.21, "lower_mark_eV": -14.3, "upper_mark_eV": -14.1}, "Au 5d": {"electrons_per_atom": 9.7, "centre_eV": -5.0, "lower_mark_eV": -6.2, "upper_mark_eV": -3.7}, "Si 3p": {"electrons_per_atom": 3.4, "centre_eV": -3.56, "lower_mark_eV": -6.8, "upper_mark_eV": -0.6}}, "states_at_the_fermi_level_per_eV_per_atom": 0.32, "mean_states_per_eV_per_atom_in_ranges_from_the_fermi_level": {"−1.5 to 0 eV": 0.33, "−0.3 to 0 eV": 0.32, "0 to 0.3 eV": 0.3, "0 to 1.5 eV": 0.35}, "shares_at_the_fermi_level_percent": {"Si 3p": 27, "Ba 5d": 16, "Au 5d": 11, "the rest": 45}, "states_at_the_fermi_level_per_eV_per_atom_of_its_element": {"Ba 5d": 0.48, "Au 5d": 0.064, "Si 3p": 0.4}}, "structure": {"cell": {"a": 4.675, "c": 9.27}, "sites": [["Ba", "1a", 0, 0, 0], ["Mg", "1b", 0, 0, 0.5], ["Au", "1c", 0.5, 0.5, 0], ["Au", "4i", 0, 0.5, 0.3345], ["Si", "2h", 0.5, 0.5, 0.2584]], "relaxed_in": "r²SCAN", "starting_structure": "a calculated one from the Alexandria database"}, "ground_state": {"method": "r²SCAN", "program": "our DFT code", "energy_above_hull_meV_per_atom": 76, "magnetic_order": "none"}, "notes_on_the_results": {"notes": ["Within 1.5 eV of the Fermi level the density of states, per eV and atom and averaged over about 0.1 eV, is highest (0.43) at +1.40 eV. Within 1.5 eV of the Fermi level it is lowest (0.29) at −1.45 eV.", "The rest of the states lies in shells that aren't named, such as most elements' outer s, or in no orbital, as between the atoms. At the Fermi level it is so large that the named shells are a poor description. Most metals' empty p shells aren't projected on, so their neighbours' counts and shares take in part of that weight."]}, "run_times": {"this_property": ["Our DFT code, r²SCAN single point with density of states, 2 runs (9 atoms, 256 k-points, 1,372-point k-mesh for the density of states): 16 s each on 16 vCPUs (AMD EPYC).", "Of these, the runs added for the analysis of the shells (methods run: r²SCAN) used 4.3 vCPU-minutes.", "Of these, the runs added for the analysis of the Fermi level (methods run: r²SCAN) used 4.3 vCPU-minutes.", "A calculation may also rest on runs that weren't added for it."]}}